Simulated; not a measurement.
{"formula": "Sc3O", "space_group": "R-3c", "property": "magnetic moments under pressure", "method": {"name": "r²SCAN, from cells of slightly less and more volume with the shape and atoms relaxed, at 0 K", "program": "dft", "known_error": "In our tests of r²SCAN on three strongly magnetic metals, the net moment's fall with pressure was within 12% of the measured one in two of them, but three times too small in YFe₂, and in 29 crystals whose d ln m/d ln V was 1 or more, another meta-GGA found no magnetic order in half, and typically differed by a factor of two in the rest."}, "notes": ["The remaining notes are on the crystal's structure and ground state.", "r²SCAN can give a metal moments that are too large, or that the real one lacks, and can choose the wrong order."], "structure": {"cell": {"a": 5.582, "c": 15.756}, "sites": [["Sc", "18e", 0.3472, 0, 0.25], ["O", "6b", 0, 0, 0]], "relaxed_in": "r²SCAN", "starting_structure": "a calculated one from the Alexandria database"}, "values": {"log_moment_slope_with_log_volume": 0.1, "hydrostatic_bulk_modulus_GPa": 92.8}, "ground_state": {"method": "r²SCAN", "program": "dft", "energy_above_hull_meV_per_atom": 38, "magnetic_order": "antiferromagnetic"}, "notes_on_the_results": {"notes": ["With 2% less and more volume (steps of 0.02 in ln V), and the shape and atoms relaxed, in the same magnetic order, the pressure changes by +1.93 and −1.78 GPa, which is a bulk modulus of 92.8 GPa. Each 1% of volume changes a by 0.34% and c by 0.32%.", "The integral of the spin density's size, which is 0.49 μB per atom, changes by −0.23% when squeezed and by +0.18% when stretched, so d ln m/d ln V is 0.10.", "The remaining notes are on the crystal's structure and ground state.", "Another structure of this formula, one from Alexandria in space group P6_3/mcm, lies 6 meV per atom below the crystal."]}, "run_times": {"this_property": ["r²SCAN relaxation in a fixed cell, 5 runs (16 atoms, 392 k-points, spin-polarised): from 26 s to 41 s (both of those: 2 steps) on 16 vCPUs (AMD EPYC), summing to 3.1 min."]}}